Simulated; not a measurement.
{"formula": "Ag2CdSiTe4", "space_group": "I-42m", "property": "point defect", "of": {"defect": "Li on Cd's site"}, "method": {"name": "r²SCAN+rVV10 supercell at one k-point, searched from several starting structures in PBEsol, corrected for its size, and set against HSE06's band edges", "program": "VASP 6.6.1, with our DFT code for the band edges and the permittivity, and pydefect 0.10.1 for the correction", "known_error": "Twenty-four acceptors' levels were 0.26 eV from measured ones on average, and mostly too deep; formation energies were 0.5 eV off for Schottky and Frenkel pairs, nearly all in halides, and a like calculation of neutral oxygen vacancies was 0.8 eV off."}, "notes": ["Charges from +1 to −1 were calculated, in a supercell of 48 atoms whose images lie 11.7 Å apart. There, at one mean-value k-point, away from Γ, VASP relaxed six defect structures with PBEsol, and then, with r²SCAN+rVV10, the best at each charge that the defect held. A relaxation stops, often at its first step in the second functional, once it is predicted to gain under 4 meV more in the first or 8 meV in the second, and that gain is counted. One that runs out of steps may have up to 50 meV left. The size correction (after Kumagai and Oba) uses a static permittivity of 11.0 to 12.1 by axis.", "Only the nearest neighbours are listed, so longer bonds may be left out.", "The remaining notes are on the crystal's structure and ground state.", "r²SCAN+rVV10 puts Cu's and Ag's filled d levels too high, so such a compound's gap is typically 0.6 to 1.1 eV too narrow, and can close.", "With spin–orbit coupling a gap in r²SCAN+rVV10 is usually too narrow, so it needn't be nearer the real one than the gap without."], "values": {"host_band_gap_eV": 1.11, "stable_charges": [0, -1], "transition_levels": [{"charges": "0/-1", "above_valence_band_eV": 0.04, "below_conduction_band_eV": 1.07, "kind": "shallow acceptor"}], "formation_energy_with_fermi_level_at_valence_band_top_eV": {"0": 0.53, "-1": 0.57}, "formation_energy_with_fermi_level_in_mid_gap_eV": 0.02, "growth_for_these_energies": {"favours_the_defect": "most", "chemical_potentials_from_elements_at_0_K_eV": {"Li": -1.84, "Cd": -1.03}, "in_equilibrium_with": ["the phases into which the crystal would decompose, in its place", "elemental Te", "solid CdTe from the Materials Project", "solid Ag₈SiTe₆ from Alexandria", "solid LiSiTe₂ (structure by analogy)"]}}, "structure": {"cell": {"a": 6.269, "c": 12.613}, "sites": [["Ag", "4d", 0, 0.5, 0.25], ["Cd", "2a", 0, 0, 0], ["Si", "2b", 0, 0, 0.5], ["Te", "8i", 0.2276, 0.2276, 0.3785]], "relaxed_in": "r²SCAN+rVV10", "starting_structure": "a calculated one, made by putting other elements into a structure from the Materials Project or the Crystallography Open Database and relaxing it with the learned potential PET-OMat"}, "ground_state": {"method": "r²SCAN+rVV10", "program": "our DFT code", "energy_above_hull_meV_per_atom": 13, "magnetic_order": "none"}, "notes_on_the_results": {"notes": ["Aligned by the mean electrostatic potential, HSE06's valence-band top lies 0.29 eV below r²SCAN+rVV10's, and its conduction-band bottom 0.19 eV above r²SCAN+rVV10's, whose gap is 0.64 eV with the supercell's settings. These values leave out spin–orbit coupling, which narrows the ground state's gap by 0.19 eV. Unless it is said below, a deep level stays put while those edges move, so its depth changes by that edge's shift.", "The level (0/−1) is shallow: no deeper state of its hole was found by a search that began in PBEsol, and a hydrogen-like model with a calculated band mass of 0.45 free-electron masses binds it by roughly 0.044 eV.", "At a charge of −1, it has 4 Te at 2.80 Å, where Cd had 4 Te at 2.86 Å.", "These energies put the crystal 13 meV per atom above its competing phases of other formulas, which is within the functional's error, so it is taken as level with them, which narrows the chemical potentials' range or fixes them.", "These further numbers aren't settled. A state at a charge of 0 isn't counted, since some of the charge is in a band. If it is counted, then by r²SCAN+rVV10's own states, at 0 and −1, (0/−1) lies 0.09 eV inside the valence band. A carrier in a wide orbital is counted from its band edge there, and moves with it from r²SCAN to HSE06. The energy of so spread a hole depends on the cell. At its one k-point, the perfect crystal's highest filled level lies 0.24 eV below the valence-band top.", "With the Fermi level less than 0.54 eV below the conduction-band bottom its energy is below zero, so it would form until it had pushed the Fermi level back."]}, "run_times": {"this_property": ["Our DFT code, r²SCAN single point, 2 runs (8 atoms): 8 s (36 k-points) and 8 s (147 k-points) on 4 vCPUs (AMD EPYC).", "Our DFT code, r²SCAN single point with band energies, 5 runs (8 atoms): from 7 s (5×5×5 k-mesh, bands at 11 k-points) to 16 s (5×5×5 k-mesh, bands at 61 k-points) on 4 vCPUs, summing to 55 s.", "Our DFT code, HSE06 single point with band energies (8 atoms, 75 k-points, bands at 2 k-points): 79 s on 16 vCPUs (AMD EPYC).", "Our DFT code, HSE06 single point (8 atoms, 75 k-points): 25 s on 16 vCPUs (Intel Xeon 6975P-C).", "Our DFT code, r²SCAN DFPT Γ-point phonons, permittivity and Born charges with their ground state (8 atoms, 147 k-points, further k-points of its own for the field's response): 4.5 min on 4 vCPUs (Intel Xeon 6975P-C).", "pydefect, finite-size charge corrections, 5 runs: 3 s each on 4 vCPUs (AMD EPYC), summing to 15 s.", "Its runs, timed or not, include those on the perfect crystal, and any on an element, but not those behind its hull of competing phases."]}}